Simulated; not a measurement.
{"formula": "Zr3Mn2Si3", "space_group": "Cmcm", "property": "relaxed structure and formation energy", "method": {"name": "r²SCAN", "program": "dft", "known_error": "On magnetic metals in our tests, it missed measured formation enthalpies by 0.08 eV per atom and volumes by 2% on average. Its competing phases and elements may have used any of our builds. Put on one zero, their energies agreed within 0.13 meV per atom in nine of ten, but about one magnetic run in fifty ended in another state."}, "notes": ["A learned potential took the relaxation's first steps, and DFT finished it. No distortion of lower symmetry was looked for, except any that an order of spins or orbitals brings, so the crystal may be unstable against one.", "The hull is built from a list of measured and predicted phases of these elements, in the same method. Most of those were relaxed by a learned potential and then loosely by DFT, which in a few left the potential's cell as it was.", "In our tests the cohesive energies of 22 transition metals missed by 0.4 eV per atom on average, and a compound carries its elements' errors in proportion.", "The states at the Fermi level are averaged over about 0.1 eV.", "A label such as Zr1 counts that element's sites, in the structure's order.", "The formation energy is relative to ω-Zr (lower in r²SCAN than its usual form), antiferromagnetic δ-Mn (lower in r²SCAN than its usual form) and diamond Si.", "Our list of phases has no other structure of this formula, so none was compared.", "r²SCAN can give a metal moments that are too large, or that the real one lacks, and can choose the wrong order."], "structure": {"cell": {"a": 3.857, "b": 10.567, "c": 13.079}, "sites": [["Zr", "4c", 0, 0.1375, 0.25], ["Zr", "8f", 0, 0.4295, 0.1149], ["Mn", "8f", 0, 0.2786, 0.5813], ["Si", "4c", 0, 0.8374, 0.25], ["Si", "8f", 0, 0.1005, 0.041]], "relaxed_in": "r²SCAN", "before_relaxation": {"source": "a guess, made by putting other elements into another crystal's structure, and relaxing or resizing it with learned potentials", "space_group": "Cmcm", "cell": {"a": 3.836, "b": 10.594, "c": 13.097}, "sites": [["Zr", "4c", 0, 0.1383, 0.25], ["Zr", "8f", 0, 0.431, 0.1167], ["Mn", "8f", 0, 0.2769, 0.5805], ["Si", "4c", 0, 0.8354, 0.25], ["Si", "8f", 0, 0.1014, 0.0409]]}}, "values": {"formation_energy_eV_per_atom": -0.777, "energy_above_hull_meV_per_atom": 44, "cohesive_energy_eV_per_atom": 5.47, "band_gap_eV": 0.0, "states_at_fermi_level_per_eV_per_atom": 0.35, "unenhanced_sommerfeld_coefficient_mJ_per_K2_per_mol_of_atoms": 0.83, "density_g_per_cm3": 5.83, "volume_Å3_per_atom": 16.66, "magnetic_order": "antiferromagnetic", "kind_of_order_is_decided_in_this_method": true, "net_moment_μB_per_formula_unit": 0.0, "dimensions_of_bonding": 3, "is_polar": false, "nearest_neighbours_Å": {"Mn–Si": 2.37, "Zr–Si": 2.76}, "neighbours": {"Zr1": "5 Si (2 at 2.76, 2 at 2.86 and 1 at 3.17 Å), 4 Mn at 3.06 Å and 6 Zr (4 at 3.42 and 2 at 3.56 Å)", "Zr2": "6 Si (2 at 2.79, 2 at 2.81 and 2 at 2.82 Å), 4 Mn (2 at 2.96, 1 at 3.02 and 1 at 3.12 Å) and 5 Zr at 3.35 to 3.56 Å", "Mn": "4 Si (2 at 2.37, 1 at 2.47 and 1 at 2.52 Å), 2 Mn at 2.93 Å and 6 Zr at 2.96 to 3.12 Å", "Si1": "2 Mn at 2.52 Å (122° apart) and 7 Zr (4 at 2.79, 2 at 2.86 and 1 at 3.17 Å)", "Si2": "3 Mn (2 at 2.37 and 1 at 2.47 Å), 1 Si at 2.38 Å and 5 Zr (1 at 2.76, 2 at 2.81 and 2 at 2.82 Å)"}, "lowest_mixture_of_other_formulas": [{"formula": "ZrMnSi", "space_group": "Pnma", "share_of_atoms": 0.75, "formation_energy_eV_per_atom": -0.768, "structure_is_from": "the Materials Project"}, {"formula": "ZrSi", "space_group": "Cmcm", "share_of_atoms": 0.25, "formation_energy_eV_per_atom": -0.98, "structure_is_from": "the Materials Project"}], "energy_above_that_mixture_meV_per_atom": 44}, "notes_on_the_results": {"notes": ["The relaxed crystal is itself among the listed phases, one built by analogy with a form of Zr₃Co₂Si₃."]}, "run_times": {"relaxation_and_ground_state": ["The learned potential PET-OMat, first guess at the structure, which DFT may not use (16 atoms): 7 s on 4 vCPUs (Intel Xeon).", "r²SCAN single point, 2 runs (16 atoms): 17 s (40 k-points, spin-polarised) and 19 s (180 k-points, light settings) on 4 vCPUs (AMD EPYC).", "r²SCAN single point, 16 runs (spin-polarised): from 10 s (16 atoms, 180 k-points, light settings) to 64 s (32 atoms, 192 k-points) on 16 vCPUs (AMD EPYC), summing to 6.9 min.", "r²SCAN relaxation, 5 runs: from 19 s (16 atoms, 180 k-points, 7 steps) to 55 s (32 atoms, 84 k-points, spin-polarised, 7 steps) on 16 vCPUs (AMD EPYC), summing to 3.4 min.", "r²SCAN single point with band energies (32 atoms, 192 k-points, bands at 102 k-points, spin-polarised): 2.2 min on 16 vCPUs (AMD EPYC).", "Together these used 3.4 vCPU-hours."]}}